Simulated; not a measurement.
{"formula": "CoBr2·4H2O", "space_group": "P2_1/c", "property": "Bader charges", "method": {"name": "r²SCAN+U+rVV10 (U = 2.3 eV on Co), with Bader's analysis of the density", "program": "our DFT code", "known_error": "In our tests on over 100 crystals, our DFT code's and VASP's mean charges of an element differed by 0.01 e in the median, and by about 0.3 e at most, in perchlorates, where our DFT code's match a calculation with all the electrons."}, "notes": ["A Bader charge is not an oxidation state: in a salt it's usually smaller, and in an alloy it also counts how the atoms share the space.", "Our own script averages the atoms' charges, and gives any maximum of the density on a bond between two like atoms of a non-metal or metalloid to those atoms.", "The remaining notes are on the crystal's structure and ground state.", "In our tests on oxides, the gap in r²SCAN with a U missed measured ones by 0.5 eV on average, and was about as often too wide as too narrow.", "r²SCAN+U+rVV10 can choose the wrong magnetic order, or give one to a crystal that really has none."], "caution": "The crystal's structure or ground state is in some doubt; see the notes after the results.", "values": {"mean_charges_e": {"Co": 1.41, "O": -1.23, "H": 0.61, "Br": -0.68}, "mean_basin_volumes_Å3": {"Co": 9.9, "O": 16.7, "H": 2.2, "Br": 37.2}}, "structure": {"cell": {"a": 6.139, "b": 6.911, "c": 8.49, "beta": 110.31}, "sites": [["Co", "2a", 0, 0, 0], ["O", "4e", 0.0093, 0.006, 0.2461], ["O", "4e", 0.2352, 0.2247, 0.0559], ["H", "4e", 0.1095, 0.5611, 0.2151], ["H", "4e", 0.1111, 0.5714, 0.8385], ["H", "4e", 0.3198, 0.2438, 0.979], ["H", "4e", 0.3578, 0.2184, 0.1662], ["Br", "4e", 0.3334, 0.7383, 0.0873]], "relaxed_in": "r²SCAN+U+rVV10 (U = 2.3 eV on Co)", "starting_structure": "a calculated one from the Materials Project"}, "ground_state": {"method": "r²SCAN+U+rVV10", "program": "our DFT code", "energy_above_hull_meV_per_atom": 4, "magnetic_order": "ferromagnetic", "kind_of_order_is_decided_in_this_method": false}, "notes_on_the_results": {"notes": ["The remaining notes are on the crystal's structure and ground state.", "The magnetic order is undecided, since the lowest states are too close to rank with confidence.", "The gap depends on the order: in r²SCAN+U+rVV10 and on the same k-points, another state, with opposed spins and no net moment, has a gap that is 0.08 eV wider."]}, "run_times": {"this_property": ["Our DFT code, r²SCAN+U+rVV10 single point with Bader charges (30 atoms, 144 k-points, spin-polarised): 65 s on 16 vCPUs (AMD EPYC)."]}}